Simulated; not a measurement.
{"material": "amorphous Ga₂₇Si₁₉Sb₈Te₄₆", "family": "selector and phase-change alloys", "design": {"base": "Te", "second": "Si", "second_percent": 19, "third": "Ga", "third_percent": 27, "fourth": "Sb", "fourth_percent": 8}, "nominal_atomic_percent": {"Ga": 27.0, "Sb": 8.0, "Si": 19.0, "Te": 46.0}, "method": "A learned potential (a NEP) cooled 6 melts of about 100 atoms (starting temperature 1200 K) at 0.7 K/ps, under 0.3 GPa, and another, PET-MAD, annealed them. r²SCAN+rVV10 then relaxed each glass's atoms and volume at 0 K. The melts were cooled under a load, which was chosen to bring six trial glasses near their measured densities. So fast a quench leaves more disorder than a real glass has, and the composition may really crystallise or unmix. The cells were relaxed in r²SCAN+rVV10 at one k-point, without spin, first by VASP and then more tightly by our DFT code, which moved a cell's atoms by up to 0.86 Å. The density, the neighbours, the spectrum and HSE06's levels are our DFT code's, of the cells as it left them. The moduli, the formation energy and any dielectric constant are VASP's, of the cells as VASP had left them. A cell counts as relaxed if no force is over 0.15 eV/Å. A learned potential proposes how the ions follow a strain or a field, and directions in which it slides are pinned. That can leave one cell's modulus a fifth too high. The moduli are Voigt's averages, an upper bound. Neighbours are counted within 0.4 Å of the sum of their covalent radii but not across four-membered rings, and their means are over the atoms. The mean bond length averages each kind of bond's median. The formation energy is from the elements' crystals and molecules, whose runs had their own cutoff and k-meshes, with no correction. The electrons' responses are plain r²SCAN's. The spectrum is our DFT code's, of independent electrons on a 2×2×2 mesh, with the empty bands raised by HSE06's shift. Tauc's line is fitted where α is 100,000 to 400,000 per cm. The index is at 1550 nm, from that spectrum alone. The index leaves out the defects' absorption, below the Tauc gap or under 0.25 eV in r²SCAN. From that cut up to the foot of the range of Tauc's fit, or to 0.2 eV above the cut if that is higher, ε₂ is capped by a curve of Tauc's form, (1 − cut/E)², which is scaled to meet the spectrum there, so that ε₂ falls to zero with no step. That shape is a choice. The index's standard error holds the cut and the cap still. A nearly gapless cell's index can be a fifth from the others'. The gap between a cell's HSE06 levels is left out where its gap at Γ in r²SCAN+rVV10 is under 0.25 eV, as such a cell may have a lower state with spin. In plain r²SCAN the mean gap of the cells whose HSE06 gaps are given is 0.60 eV at Γ, but 0.43 eV on the spectrum's mesh, so a gap at Γ can overstate a cell's band gap.", "check_against_measurements": {"summary": "Against measurements on chalcogenide films and glasses, this method's mean error, and its root-mean-square error in a change, were: density 3% low and 4% (32 cases, and 1 with no value); Young's modulus 14% low and 20% (32 cases); index 7% high and 11% (18 cases); dielectric constant κ 4% high and 24% (8 cases, and 2 with no value); Tauc gap 22% low and 29% (27 cases). Over amorphous materials of all sorts, they were 1% high and 2% for 50 bond lengths, and 1% high and 13% for 53 coordination numbers. Between like materials the Tauc gap did no better than predicting no change. There were too few cases to judge dielectric constant κ. No formation energy or thermal conductivity was compared. The check didn't have the cap on the spectrum, or our DFT code's relaxation, spectra and levels, so the errors with those are untested.", "properties": {"density": {"bar": "met", "least_change_taken_as_resolved": "10%"}, "Young's modulus": {"bar": "missed, with an error in a change of 20%, against a bar of 13% and 44% for predicting no change", "least_change_taken_as_resolved": "22%"}, "refractive index": {"bar": "missed, with an error in a change of 11%, against a bar of 3.5% and 22% for predicting no change", "least_change_taken_as_resolved": "13%"}, "mean bond length": {"bar": "missed, with an error in a change of 2.7% among films, against a bar of 2% and 22% for predicting no change", "least_change_taken_as_resolved": "4%"}, "mean coordination number": {"bar": "missed, with an error in a change of 13% (15% among films), against a bar of 10% and 69% for predicting no change", "least_change_taken_as_resolved": "17%"}}, "failed": {"Tauc gap, between like materials": "an error in a change of 29%, against a bar of 9% and 24% for predicting no change"}}, "density_g_per_cm3": {"mean": 5.022, "standard_error": 0.026, "cells": 6}, "youngs_modulus_gpa": null, "refractive_index": {"mean": 3.497, "standard_error": 0.044, "cells": 6}, "static_dielectric_constant": {"mean": 16.519, "standard_error": 1.702, "cells": 2}, "tauc_gap_ev": {"mean": 0.968, "standard_error": 0.055, "cells": 6}, "mean_coordination": {"mean": 3.267, "standard_error": 0.006, "cells": 6}, "mean_bond_length_angstrom": {"mean": 2.609, "standard_error": 0.003, "cells": 6}, "formation_energy_ev_per_atom": {"mean": -0.111, "standard_error": 0.005, "cells": 6}, "reuss_lower_bound_on_youngs_modulus_gpa": null, "neighbours": {"Ga": {"Ga": {"number": 0.049, "median_distance_angstrom": 2.46}, "Sb": {"number": 0.191, "median_distance_angstrom": 2.671}, "Si": {"number": 0.735, "median_distance_angstrom": 2.414}, "Te": {"number": 3.0, "median_distance_angstrom": 2.666}}, "Sb": {"Ga": {"number": 0.646, "median_distance_angstrom": 2.671}, "Sb": {"number": 0.625, "median_distance_angstrom": 2.906}, "Si": {"number": 0.792, "median_distance_angstrom": 2.617}, "Te": {"number": 1.146, "median_distance_angstrom": 2.89}}, "Si": {"Ga": {"number": 1.044, "median_distance_angstrom": 2.414}, "Sb": {"number": 0.333, "median_distance_angstrom": 2.617}, "Si": {"number": 1.246, "median_distance_angstrom": 2.358}, "Te": {"number": 1.377, "median_distance_angstrom": 2.553}}, "Te": {"Ga": {"number": 1.761, "median_distance_angstrom": 2.666}, "Sb": {"number": 0.199, "median_distance_angstrom": 2.89}, "Si": {"number": 0.569, "median_distance_angstrom": 2.553}, "Te": {"number": 0.029, "median_distance_angstrom": 2.862}}}, "spectrum": {"note": "Near and below the gap it includes the defect states that so fast a quench leaves. There one cell's transition can dominate, and so coarse a mesh can exaggerate it. Points that those lowest transitions dominate are left out.", "photon_energy_ev": [1.0, 1.5, 2.0, 2.5, 3.0, 3.5, 4.0], "epsilon_2": [1.174, 3.527, 7.139, 9.797, 11.837, 13.31, 13.582]}, "each_cells_hse06_gap_between_levels_at_gamma_ev": [0.97, 1.339, 0.878, null, 0.71, 0.435], "hse06_shift_of_the_spectrum_ev": 0.336, "each_cells_refractive_index": [3.557, 3.392, 3.53, 3.344, 3.641, 3.51], "notes_on_the_results": {"why_null": "Values of youngs_modulus_gpa and reuss_lower_bound_on_youngs_modulus_gpa that aren't known to be sound are left out.", "remarks": ["Cell 1 gave no response to a field. As VASP had left it, its Born charges missed their sum rule by over 0.1 e an atom, as a stalled run's can, and it is left out.", "Cell 4 gave no response to a field. As VASP had left it, its gap in r²SCAN is under 0.25 eV, which is too narrow for a finite field.", "HSE06's highest filled and lowest empty levels at Γ may be a defect's.", "HSE06's shift is how much further apart it puts the six levels on each side of the gap, on average, than r²SCAN does.", "Tauc's line is fitted to the cells' mean r²SCAN spectrum of independent electrons, raised by HSE06's shift, where α is 100,000 to 400,000 cm⁻¹.", "The cells that have a spectrum have a mean density of 5.022 g/cm³.", "The index depends on the place and the shape of its cut. With a linear ramp from 0.2 eV below the cut to 0.2 eV above it, in place of the cap, it would be 3.562."]}, "run_times": ["melt and quench on a learned NEP in LAMMPS, and an anneal on PET-MAD-S 1.6, 6 runs (98 to 102 atoms): 966 to 1,303 s each on 4 vCPUs (AMD EPYC, Intel Xeon).", "r²SCAN+rVV10 relaxation in our DFT code, 6 runs (98 to 102 atoms): 75 to 305 s each on 8 vCPUs (AMD EPYC, Intel Xeon).", "r²SCAN optical spectrum and HSE06 levels in our DFT code, 6 runs (98 to 102 atoms): 149 to 256 s each on 16 vCPUs (AMD EPYC, Intel Xeon)."]}